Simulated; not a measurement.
{"formula": "C4H2N5NaO", "space_group": "P2_1/c", "property": "orbital make-up of the electronic states", "method": {"name": "r²SCAN+rVV10, with Löwdin's projections of the states", "program": "our DFT code", "known_error": "In our tests on 61 crystals, our DFT code and VASP agreed within 0.05 eV on a centre and 1 point on a share nine times in ten, but another choice of orbitals often changes a share by 10 to 60% of itself, and typically moves a centre by 0.1 eV, or by 0.3 for an early metal's d and 0.7 for a metal's p."}, "notes": ["Our DFT code projects the states on free atoms' orbitals, made orthogonal by Löwdin's method, and our own script averages over energy, so counts and shares are approximate.", "A shell's centre is the mean energy of the middle 80% of its filled states, over all its element's atoms, and its marks are the means around their 10% and 90% points. Its count includes its share of the bonds, so a formally empty shell has one too.", "Energies are from the valence-band top, and states are counted down to −12 eV. A shell may have gaps between its marks, so its centre is a mean and needn't be a level. Weight in a distant band can pull a mark far out, and the centre too.", "The shares of the highest filled and the lowest empty state are means over any states that are degenerate with them. Those within 0.3 eV can differ, since a flatter band nearby can outweigh that state.", "The rest of the states lies in shells that aren't named, such as most elements' outer s, or in no orbital, as between the atoms. Most metals' empty p shells aren't projected on, so their neighbours' counts and shares take in part of that weight.", "The remaining notes are on the crystal's structure and ground state.", "The gap in r²SCAN+rVV10 is typically 20 to 30% too narrow, by our tests."], "caution": "Some of these results are doubtful; see the notes after them.", "values": {"filled_shells": {"C 2p": {"electrons_per_atom": 2.6, "centre_eV": -4.87, "lower_mark_eV": -10.5, "upper_mark_eV": -0.7}, "O 2p": {"electrons_per_atom": 5.1, "centre_eV": -2.53, "lower_mark_eV": -6.1, "upper_mark_eV": -0.3}, "N 2p": {"electrons_per_atom": 3.4, "centre_eV": -2.71, "lower_mark_eV": -7.3, "upper_mark_eV": -0.3}, "H 1s": {"electrons_per_atom": 0.4, "centre_eV": -5.63, "lower_mark_eV": -6.6, "upper_mark_eV": -3.1}}, "shares_within_0.3_eV_of_the_valence_band_top_percent": {"N 2p": 50, "C 2p": 33, "O 2p": 12, "the rest": 5}, "shares_within_0.3_eV_of_the_conduction_band_bottom_percent": {"N 2p": 50, "C 2p": 46, "the rest": 3}, "shares_of_the_highest_filled_state_percent": {"N 2p": 52, "C 2p": 41, "O 2p": 5, "the rest": 2}, "shares_of_the_lowest_empty_state_percent": {"C 2p": 49, "N 2p": 48, "the rest": 3}}, "structure": {"cell": {"a": 3.569, "b": 20.327, "c": 9.602, "beta": 97.94}, "sites": [["Na", "4e", 0.1497, 0.1215, 0.1951], ["C", "4e", 0.0269, 0.1306, 0.7035], ["C", "4e", 0.0873, 0.1263, 0.5622], ["C", "4e", 0.111, 0.0853, 0.8133], ["C", "4e", 0.2661, 0.0219, 0.8105], ["O", "4e", 0.3789, 0.6935, 0.3482], ["N", "4e", 0.0094, 0.113, 0.9303], ["N", "4e", 0.1231, 0.684, 0.7416], ["N", "4e", 0.1298, 0.6718, 0.6069], ["N", "4e", 0.1416, 0.1224, 0.4466], ["N", "4e", 0.3911, 0.5304, 0.3057], ["H", "4e", 0.3025, 0.7365, 0.3074], ["H", "4e", 0.3457, 0.6978, 0.4472]], "relaxed_in": "r²SCAN+rVV10", "starting_structure": "a measured one from the Crystallography Open Database"}, "ground_state": {"method": "r²SCAN+rVV10", "program": "our DFT code", "energy_above_hull_meV_per_atom": 321, "magnetic_order": "none"}, "notes_on_the_results": {"notes": ["What a shell has below the lowest energy that is counted, as in the 2s bands of N, O and F, is left out, so its count can be short. That limit may run through a band here, so the marks and centres of C 2p may depend on it."]}, "run_times": {"this_property": ["Our DFT code, r²SCAN+rVV10 single point with density of states (52 atoms, 63 k-points, 288-point k-mesh for the density of states): 1.8 min on 16 vCPUs (AMD EPYC)."]}}